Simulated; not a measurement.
{"step": "Ti(NH2)F2* → TiF2* + NH2*", "face": "TiN(100)", "about": "Part of a network of reactions for the thermal atomic layer deposition of TiN on itself. The slab was cut from the crystal at rev-vdW-DF2's lattice (a = 4.230 Å), and is 6.4 Å thick, with its lowest 50% of atoms held and N and Ti outermost. In rev-vdW-DF2 it had the lowest surface energy of 6 endings with the film's own formula, of 6 low-index faces that aren't polar, each in its smallest cell. In rev-vdW-DF2's tests of this slab with Cl, CO and an adatom, a finer k-mesh than the energies' moved an energy of adsorption by up to 0.03 eV (1.4%), a wider cell (where the site was the same) by 0.010 eV (0.5%), and more held layers by 0.12 eV (6.2%), where the percentages are of those energies' mean size. Its low work function can bring the program's warning of density in the vacuum, but 7.5 Å more vacuum moved the energies of NH₃, NH₂ and Br by under 0.001 eV (0.1% of their binding). Vibrations are taken on a rigid slab, so by the reduced mass the stretch of a bond to one of its N, other than H's, can be a quarter or more too low.", "method": "Plane-wave PAW DFT in our DFT code. rev-vdW-DF2 made the structures and vibrations, from starts that learned potentials proposed, and r²SCAN+rVV10, optB88-vdW and RPBE are single points on those structures. optB88-vdW is close kin to rev-vdW-DF2, so their agreement shows little, and RPBE has no dispersion, so it binds large fragments too weakly. A star marks what is adsorbed. Each fragment is alone in its cell on a clean face, where a film that grows is crowded and rough. Energies are electronic, with no zero-point energy unless they say so. The slab is Ti48N48, with its lowest 48 atoms held, in a cell of 1.07 nm² by 22.5 Å, with a dipole correction. Its k-mesh is 2×2 shifted for structures and 3×3 for energies, which are extrapolated from a Gaussian smearing of 0.2 eV. Each energy had a search for lower electronic states. rev-vdW-DF2's also tested for a magnet, and the other methods have spin only where it found one. Wavenumbers are with the slab held still, so by the reduced mass the stretch of a bond to one of its atoms is too low, by up to about half where that atom is much the lighter. Reactants and products are each at their lowest found, and apart, from runs that aren't among those timed here. Atoms count as bonded within 1.22 times the sum of their covalent radii plus 0.1 Å, and hollows of different stacking aren't told apart.", "search": "The learned potential PET-MAD began 18 scans and 40 guesses with the bonds half made, and refined the lowest, which it also tried at 24 other places. Another learned potential climbed from 32 copies of the lowest tops. DFT tried 2 of the lowest paths, and a lower one may exist. Moves between sites and conformers are taken to be faster than the step. One calculator jumped between all these structures, which is the likely cause of any warning on its trajectory's energy.", "known_errors": ["Against 15 barriers of small molecules on Ru, Rh, Ir and NiAl, derived from measurements (three are those of functionals that match molecular beams, one of them RPBE), the mean absolute error was 0.41 eV (46% of the mean size) in rev-vdW-DF2, 0.50 (55%) in r²SCAN+rVV10, 0.35 (39%) in optB88-vdW and 0.16 (18%) in RPBE. On average rev-vdW-DF2 put the 7 from the gas 0.56 eV (77%) too low, the 5 splittings on the surface 0.29 eV (31%) too low and the 3 recombinations 0.28 eV (22%) too high. In rev-vdW-DF2, 29 differences between them of over 0.2 eV (0.87 on average) were 58% off, and 86% had the right sign. So rev-vdW-DF2 missed our pass mark (0.2 eV and 25%, with differences under 50% off and 85% right in sign). RPBE met it. Trends between faces are barely tested. No measured case had a halogen, a precursor or a large ligand, or was on Mo or a silicide.", "In all 26 whole reactions that were checked against tabulated enthalpies (of metal halides, carbonyls and RuO₄), all four methods put the way from the gaseous precursor to the film too far uphill, by a mean 1.6 to 1.9 eV a molecule (47% to 57% of the mean size). Their spread doesn't show this error, and how it's shared among the steps is unknown.", "A random 162 steps were searched again on PET-MAD alone, about three times as hard and from another seed. In rev-vdW-DF2 its top was over 0.1 eV lower (about 14% of a typical barrier) in 24, and that much higher in 11. Only 10 of the lower ones were converged saddles that lead to the products, and those were at most 0.5 eV lower.", "As a test of the program alone, VASP made r²SCAN+rVV10 single points on the same structures for 1099 steps of smaller fragments without spin. Its barriers differed from our DFT code's by a mean 0.004 eV (0.6% of their mean size), and by at most 0.03."], "outcome": "The top is a saddle that was converged on DFT's forces, with a negative curvature along its mode. DFT relaxations from its two sides gave the structures before and after it. Those could stop at 0.05 eV/Å, so either may be a shelf and no true minimum.", "top_above_the_reactants_eV": {"rev-vdW-DF2": 1.28, "r²SCAN+rVV10": 1.4, "optB88-vdW": 1.26, "RPBE": 1.34, "range": "0.14 eV, 11% of their mean size (0.14 eV without RPBE)"}, "reaction_energy_eV": {"rev-vdW-DF2": 1.03, "r²SCAN+rVV10": 1.07, "optB88-vdW": 0.98, "RPBE": 0.93, "range": "0.14 eV, 14% of their mean size (0.09 eV without RPBE)", "signs": "agree"}, "rates": {"about": "By transition-state theory, at kT/h over the highest in free energy of the top and the two sides, with no tunnelling, diffusion or count of equivalent paths. Where two fragments meet, a constant is per site, and is to be multiplied by both coverages. The adsorbate's atoms vibrate harmonically on a rigid slab, with imaginary modes and those under 50 cm⁻¹ raised to that, which understates the entropy of what is loosely bound.", "°C": [200, 300, 400], "forward": {"rev-vdW-DF2_zero_point_change_to_the_top_eV": -0.02, "rev-vdW-DF2_prefactor_over_the_top_at_300_°C_per_s": "6.4e+12", "log10_rate_constant_per_s": {"rev-vdW-DF2": [-0.6, 1.7, 3.4], "r²SCAN+rVV10": [-1.9, 0.7, 2.5], "optB88-vdW": [-0.4, 1.9, 3.6], "RPBE": [-1.2, 1.3, 3.0], "range": [1.5, 1.2, 1.1], "range_without_RPBE": [1.5, 1.2, 1.1]}}, "backward": {"rev-vdW-DF2_zero_point_change_to_the_top_eV": 0.02, "rev-vdW-DF2_prefactor_over_the_top_at_300_°C_per_s": "2.4e+12", "log10_rate_constant_per_s": {"rev-vdW-DF2": [9.6, 10.0, 10.4], "r²SCAN+rVV10": [8.8, 9.4, 9.8], "optB88-vdW": [9.3, 9.8, 10.2], "RPBE": [7.9, 8.6, 9.2], "range": [1.7, 1.4, 1.2], "range_without_RPBE": [0.8, 0.6, 0.6]}}}, "in_rev-vdW-DF2": {"apart": {"Ti(NH2)F2*": "Ti to 1 N and 4 Ti; F to 1 Ti (×2); N to 1 Ti", "TiF2*": "Ti to 1 N and 4 Ti; F to 1 Ti (×2)", "NH2*": "N to 1 Ti"}, "along_the_path": {"before": {"eV_against_the_top_on_the_structures_mesh": -1.27, "parting_Ti1–N4_Å": 2.02, "bonded": "Ti to 1 N and 4 Ti; F to 1 Ti (×2); N to 1 Ti"}, "top": {"eV_against_the_top_on_the_structures_mesh": 0.0, "parting_Ti1–N4_Å": 2.96, "bonded": "Ti to 1 N and 4 Ti; F to 1 Ti (×2); N to 2 Ti"}, "after": {"eV_against_the_top_on_the_structures_mesh": -0.15, "parting_Ti1–N4_Å": 3.56, "bonded": "Ti to 1 N and 4 Ti; F to 1 Ti (×2); N to 2 Ti"}}, "at_the_top": {"bonds_to_the_slab_Å": {"Ti1–N(s)": [1.86], "Ti1–Ti(s)": [2.83, 2.92, 2.92, 3.01], "F2–Ti(s)": [2.21], "F3–Ti(s)": [2.24], "N4–Ti(s)": [2.17, 2.61]}, "own_bonds_Å": {"Ti1–F2": 1.92, "Ti1–F3": 1.9, "N4–H5": 1.02, "N4–H6": 1.03}, "bader_charge_e": -0.64, "bader_charges_e": {"Ti1": 1.47, "F2": -0.76, "F3": -0.75, "N4": -1.23, "H5": 0.33, "H6": 0.31}, "work_function_eV": {"clean": 3.17, "with_it": 3.42}, "d_band_centre_of_the_bonded_atoms_when_clean_eV": 0.79, "largest_move_of_a_slab_atom_Å": 0.21, "wavenumbers_cm-1": "246i 56 131 146 162 198 211 225 325 378 483 546 556 567 689 1478 3340 3443", "structure_Å": "Ti1 0.00 0.00 1.85; F2 0.32 -1.87 2.12; F3 -0.41 1.83 2.16; N4 2.94 -0.27 1.89; H5 2.61 -1.07 2.45; H6 3.44 0.37 2.52; Ti(s) -2.26 -0.44 -0.09; Ti(s) 0.33 -2.17 -0.08; Ti(s) 2.11 0.41 0.02; Ti(s) -0.51 2.16 -0.06; N(s) -0.07 0.00 -0.01; Ti(s) 4.43 -1.21 -0.04"}}, "run_times": ["a search for a fragment's poses with the learned potential PET-MAD (102 atoms): 302 s on 16 vCPUs (Intel Xeon).", "a search for a step's saddles with the learned potential PET-MAD (102 atoms): 870 s on 16 vCPUs (AMD EPYC).", "rev-vdW-DF2 search for a saddle and its ends in our DFT code, with the learned potential PET-MAD choosing the steps (102 atoms): 1,752 s on 16 vCPUs (Intel Xeon).", "rev-vdW-DF2 relaxation of a slab in our DFT code (96 atoms): 72 s on 16 vCPUs (Intel Xeon).", "rev-vdW-DF2 single point on a slab in our DFT code, with a search for lower electronic states, 2 runs (96 atoms): 50 to 317 s each on 16 vCPUs (AMD EPYC, Intel Xeon).", "r²SCAN+rVV10 single point on a slab in our DFT code, with a search for lower electronic states, 2 runs (96 to 102 atoms): 131 to 280 s each on 16 vCPUs (AMD EPYC, Intel Xeon).", "optB88-vdW single point on a slab in our DFT code, with a search for lower electronic states, 2 runs (96 to 102 atoms): 78 to 105 s each on 16 vCPUs (Intel Xeon).", "RPBE single point on a slab in our DFT code, with a search for lower electronic states, 2 runs (96 to 102 atoms): 47 to 87 s each on 16 vCPUs (Intel Xeon).", "searches for saddles and their ends with a learned potential, and not DFT (102 atoms): 12 s on one shared H100.", "rev-vdW-DF2 single point on a slab in our DFT code, with a search for lower electronic states (102 atoms): 438 s on 32 vCPUs (Intel Xeon).", "rev-vdW-DF2 force constants of an adsorbate by finite differences in our DFT code (102 atoms): 1,407 s on 16 vCPUs (AMD EPYC)."]}